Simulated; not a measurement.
{"formula": "AgMg2InS4", "space_group": "Cm", "property": "large polarons", "method": {"name": "r²SCAN, by Fröhlich's model and Feynman's solution of it, from the band masses, the Born charges and the vibrations at Γ", "program": "dft", "known_error": "In our tests on six simple semiconductors and halides, the electrons' coupling lay within 20% of the value that follows from measurements in five (listed by Devreese, arXiv:cond-mat/0004497) and was half of it in CuCl (whose measured phonon we took from memory), and holes, edges of d or f bands and compounds of Pb, Bi or Po weren't tested."}, "notes": ["Spin–orbit coupling is left out. Where an edge is made of the levels of In, other than s levels, it can change that carrier's mass severalfold, and the other values change with the mass.", "Masses are in electron masses, at the polar phonons' energy from each band edge, and α is the Fröhlich coupling. The model leaves out short-range forces, which can trap a carrier whatever its α.", "Here k is in the reciprocal vectors of the cell that is given.", "The remaining notes are on the crystal's structure and ground state.", "r²SCAN puts Cu's and Ag's filled d levels too high, so such a compound's gap is typically 0.6 to 1.1 eV too narrow, and can close."], "caution": "Some of these results are doubtful; see the notes after them.", "structure": {"cell": {"a": 14.794, "b": 4.067, "c": 7.064, "beta": 117.36}, "sites": [["Ag", "2a", 0, 0, 0], ["Mg", "2a", 0.2298, 0, 0.5718], ["Mg", "2a", 0.7373, 0, 0.086], ["In", "2a", 0.4774, 0, 0.513], ["S", "2a", 0.1899, 0, 0.1998], ["S", "2a", 0.4143, 0, 0.7735], ["S", "2a", 0.6698, 0, 0.6888], ["S", "2a", 0.9283, 0, 0.2777]], "relaxed_in": "r²SCAN", "starting_structure": "a calculated one, made by putting other elements into a structure from the Materials Project or the Crystallography Open Database and relaxing it with the learned potential PET-OMat"}, "values": {"electron_frohlich_coupling": 0.785, "electron_polaron_binding_meV": 28, "electron_polaron_mass_m_e": 0.27, "hole_frohlich_coupling": 2.15, "hole_polaron_binding_meV": 78, "hole_polaron_mass_m_e": 2.1, "mean_longitudinal_polar_phonon_meV": 35}, "ground_state": {"method": "r²SCAN", "program": "dft", "energy_above_hull_meV_per_atom": 37, "magnetic_order": "none"}, "notes_on_the_results": {"notes": ["ε∞ is 4.96 and ε₀ is 8.23, and 1/ε∞ − 1/ε₀, as a mean over directions, is 0.0796. The longitudinal polar modes that screen most lie between 19 and 50 meV.", "Electrons, at Γ: the conductivity mass is 0.24, and α uses ⟨√m⟩² = 0.23. Summed over the polar modes, α is 0.79, and with a mean phonon of 35 meV the length √(ħ/2mω) is 21.5 Å. The polaron is bound by 28.1 meV, and its mass is 0.27.", "Holes, at the zone-boundary point k = (1, 0, 0): the conductivity mass is 1.0, and α uses ⟨√m⟩² = 1.7. Summed over the polar modes, α is 2.15, and with a mean phonon of 35 meV the length √(ħ/2mω) is 8.1 Å. The polaron is bound by 77.6 meV, and its mass is 2.1. With the band's anisotropy, the coupling adds to the polaron's mass, to first order, as α = 3.39 would in a round band. By direction and band, the masses run from about 0.38 to 27 or more, so one mass stands for them only roughly. At Γ the valence bands are within 0.04 eV of this edge, which a parabola with that conductivity mass wouldn't be, so the holes' values are rough.", "Each band within 0.12 eV of an edge is calculated out to 0.4 Å⁻¹ from it, and interpolated smoothly between the calculated directions. The conductivity mass is from the carriers' mean squared speed in those bands, by Boltzmann's weights. Their kT is set to two fifths of the phonons' energy, so that a parabolic band's current would be carried at that energy.", "For the coupling and the range of masses, a band is taken as a parabola in each direction, which understates α and the polaron's mass where it flattens further out. Where it doesn't reach the phonons' energy, the parabola is fitted where it comes nearest to that, and is rough. In the coupling, a split-off band counts by its Boltzmann factor at 300 K, or is left out if it's over 0.04 eV away and flat in some direction. A polaron's mass is the conductivity mass times the factor that Feynman's whole solution gives for the ellipsoid that best fits its band.", "With so narrow a calculated gap, ε∞ and a light band's mass can be far off, and the polarons' values with them."]}, "run_times": {"this_property": ["r²SCAN DFPT Γ-point phonons, permittivity and Born charges with their ground state (8 atoms, 135 k-points, 525-point k-mesh for the density and further k-points of its own for the field's response): 87 s on 16 vCPUs (AMD EPYC).", "r²SCAN single point with band energies, 2 runs (8 atoms, 48 k-points, bands at 105 k-points): 22 s each on 4 vCPUs (AMD EPYC).", "r²SCAN single point with band energies (8 atoms, 48 k-points, bands at 169 k-points): 30 s on 4 vCPUs (Intel Xeon).", "Together these used 28 vCPU-minutes."]}}